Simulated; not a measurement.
{"formula": "Ga2CrMoO6", "space_group": "C2/c", "property": "surface energy and band edges", "of": {"face": "(1 1 0)", "termination": "O, with Cr at 0.40 Å beneath it as cut"}, "method": {"name": "r²SCAN+U (U = 1 eV on Cr and 2.7 eV on Mo) on a slab, with HSE06 for the band edges that are marked so", "program": "dft", "known_error": "Magnets with a gap are untested, and on ten faces of other crystals ionisation energies were on average 0.8 eV too low in r²SCAN and 0.4 eV off in HSE06, and up to 1.7 and 1.1 too low. No slab in those tests had a U."}, "notes": ["The slab was started in the crystal's magnetic order, and no other was tried at the face.", "The band edges are the crystal's own, and leave out the face's states in the gap.", "The moments are sizes, for each element's outermost atoms, however deep those lie. Each is within a sphere whose radius is about 0.4 of its atom's shortest bond, so a change in that bond at the face changes the value by that alone.", "The cut breaks 11.6 Cr–O (2.03 to 2.08 Å) and 5.8 Mo–O (2.15 Å) bonds per nm², for the two new faces together.", "With a U, the d or f electrons at a face may have several states, and no other was sought.", "The slab is bare and stoichiometric. A learned potential (PET-OMat) chose its cut and starting positions, from which r²SCAN+U relaxed it, with its middle held. A reconstruction may have been missed.", "The remaining notes are on the crystal's structure and ground state.", "The gap in r²SCAN+U may be too narrow, but a U on Mo or W can also open a gap in a crystal that is really a metal.", "r²SCAN+U can choose the wrong magnetic order, or give one to a crystal that really has none."], "caution": "Some of these results are doubtful; see the notes after them.", "structure": {"cell": {"a": 9.673, "b": 8.916, "c": 5.314, "beta": 100.68}, "sites": [["Ga", "8f", 0.1916, 0.0929, 0.3077], ["Cr", "4e", 0, 0.4093, 0.25], ["Mo", "4e", 0, 0.7653, 0.25], ["O", "8f", 0.1107, 0.4183, 0.6134], ["O", "8f", 0.1153, 0.2564, 0.1286], ["O", "8f", 0.1338, 0.0755, 0.6168]], "relaxed_in": "r²SCAN+U (U = 1 eV on Cr and 2.7 eV on Mo)", "starting_structure": "a calculated one from the Alexandria database", "slab": {"atoms": 80, "thickness_A": 26.0, "surface_cell": {"a": 5.31, "b": 6.58, "gamma": 82.2}}}, "values": {"surface_energy_J_per_m2": 1.57, "ionisation_energy_eV": 5.79, "electron_affinity_eV": 3.26, "ionisation_energy_hse06_eV": 5.59, "electron_affinity_hse06_eV": 2.76, "gap_at_face_eV": 2.03, "filled_surface_states_above_valence_top_eV": 0.16, "empty_surface_states_below_conduction_bottom_eV": 0.35, "tensile_surface_stress_averaged_over_directions_N_per_m": -0.1, "outer_atoms_move_out_from_slab_middle_A": {"O": -0.02}, "moment_within_spheres_of_topmost_atoms_μB": {"Cr": 2.19, "Mo": 1.66}, "their_moment_within_spheres_in_the_crystal_μB": {"Cr": 2.4, "Mo": 1.77}}, "ground_state": {"method": "r²SCAN+U", "program": "dft", "energy_above_hull_meV_per_atom": 7, "magnetic_order": "antiferromagnetic"}, "notes_on_the_results": {"notes": ["Those differ slightly, which adds to the error of any difference between the runs, and can by itself fail a check."]}, "run_times": {"this_property": ["The learned potential PET-OMat, first guess at the structure, which DFT may not use (40 atoms): 8 s on 4 vCPUs (Intel Xeon).", "The learned potential PET-OMat, screening and relaxations of candidate slabs, 4 runs: from 2.1 min (at most 96 atoms, 1 face) to 8.3 min (at most 200 atoms, 9 faces) on 16 vCPUs, summing to 15 min.", "r²SCAN+U relaxation in a fixed cell, 6 runs (spin-polarised, cell with vacuum): from 34 s (40 atoms, 12 k-points, 5 steps) to 5.8 min (200 atoms, 4 k-points, 5 steps) on 16 vCPUs, summing to 16 min.", "r²SCAN+U single point, 12 runs (spin-polarised): from 29 s (40 atoms, 16 k-points, cell with vacuum) to 14 min (200 atoms, 8 k-points, cell with vacuum) on 16 vCPUs, summing to 31 min.", "r²SCAN+U single point with band energies, 4 runs (spin-polarised): from 20 s (40 atoms, 16 k-points, bands at 1 k-point) to 23 min (200 atoms, 8 k-points, bands at 22 k-points, cell with vacuum) on 16 vCPUs, summing to 30 min.", "HSE06 single point with band energies (40 atoms, 16 k-points, bands at 2 k-points, spin-polarised): 68 s on 32 vCPUs (Intel Xeon).", "PBEsol+U single point (40 atoms, 9 k-points, spin-polarised): 22 s on 4 vCPUs (AMD EPYC).", "HSE06 single point (40 atoms, 16 k-points, spin-polarised): 10 min on 16 vCPUs (AMD EPYC).", "HSE06 single point, 3 runs (spin-polarised, cell with vacuum): from 2.1 min (80 atoms, 2 k-points) to 9.2 min (120 atoms, 3 k-points) on 16 vCPUs, summing to 15 min.", "Together these used 32 vCPU-hours.", "These runs were for 3 cuts of its faces together."]}}